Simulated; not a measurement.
{"formula": "Bi2Te2S", "space_group": "R-3m", "property": "Seebeck coefficient against doping and temperature", "of": {"carriers": "holes"}, "method": {"name": "Boltzmann equation at a constant relaxation time, on HSE06's bands with spin–orbit coupling, as our own script fitted them to its levels and r²SCAN's", "program": "The DFT code and BoltzTraP2 26.3.1", "known_error": "In our tests on 16 doped crystals with gaps under 1 eV in r²SCAN, it missed 66 measured coefficients by 20 μV/K in the median, and nine in ten by under 70. Our checks add no k-points between the lines that a note describes, so a value can occasionally be off by several times what they show, above all where many bands cross near an edge, as in a supercell."}, "notes": ["The undoped values hang on the gap, and the coefficient above all on the assumption that electrons and holes have the same relaxation time. At 300 K they hold only for a perfect crystal, since a real one's defects can outnumber so few carriers.", "Each mass is that of one parabolic band with as many holes and the same conductivity or Seebeck coefficient. Those are of the holes alone, and count the undoped crystal's own among them.", "The values without an axis are for grains of all orientations side by side.", "While one sign of carrier conducts, the coefficient depends on how the relaxation time changes with energy, and not on its length. The second set of values has scattering in proportion to the density of states, which in doped crystals missed measurements by more, nearly always falling short, and sometimes had the wrong sign.", "Doping only moves the Fermi level in the static crystal's bands, which is crude at 10²¹ per cm³. Phonon drag and polarons are left out, and whether the crystal can be so doped or so heated isn't calculated.", "The remaining notes are on the crystal's structure and ground state.", "The ground state's two gaps alone don't show whether spin–orbit coupling has inverted the bands.", "Without spin–orbit coupling, the gap in r²SCAN+rVV10 of a compound of Pb, Bi or Po can be far wider than the real one, as it is in PbTe and Bi₂Te₃.", "With spin–orbit coupling a gap in r²SCAN+rVV10 is usually too narrow, unless the bands are inverted, so it needn't be nearer the real one than the gap without."], "caution": "Some of these results are doubtful; see the notes after them.", "values": {"net_doping_per_cm3": [1e+18, 1e+19, 1e+20, 1e+21], "seebeck_coefficient_microvolt_per_K": {"300 K": [411, 254, 111, 33], "600 K": [-19, 282, 191, 71], "900 K": [-37, 75, 237, 110]}, "seebeck_coefficient_with_scattering_by_density_of_states_microvolt_per_K": {"300 K": [189, 165, 43, 9], "600 K": [-194, -54, 93, 15], "900 K": [-138, -142, 45, 29]}, "seebeck_coefficient_by_axis_microvolt_per_K": {"a": {"300 K": [409, 256, 109, 31], "600 K": [-46, 269, 188, 68], "900 K": [-62, 45, 230, 106]}, "c": {"300 K": [417, 244, 121, 40], "600 K": [249, 352, 207, 83], "900 K": [239, 308, 268, 127]}}, "conductivity_over_relaxation_time_1e18_per_ohm_m_s": {"300 K": [0.085, 0.82, 8.0, 49], "600 K": [0.54, 0.87, 7.0, 47], "900 K": [1.9, 1.9, 6.2, 44]}, "conductivity_over_relaxation_time_by_axis_1e18_per_ohm_m_s": {"a": {"300 K": [0.11, 1.0, 10, 58], "600 K": [0.74, 1.1, 8.7, 56], "900 K": [2.7, 2.5, 7.6, 52]}, "c": {"300 K": [0.043, 0.41, 3.8, 30], "600 K": [0.15, 0.41, 3.6, 29], "900 K": [0.49, 0.64, 3.4, 28]}}, "undoped_seebeck_coefficient_microvolt_per_K": {"300 K": -184, "600 K": -79, "900 K": -48}, "undoped_seebeck_coefficient_with_scattering_by_density_of_states_microvolt_per_K": {"300 K": -342, "600 K": -189, "900 K": -137}, "undoped_seebeck_coefficient_by_axis_microvolt_per_K": {"a": {"300 K": -210, "600 K": -102, "900 K": -72}, "c": {"300 K": 126, "600 K": 188, "900 K": 228}}, "undoped_conductivity_over_relaxation_time_1e18_per_ohm_m_s": {"300 K": 0.032, "600 K": 0.58, "900 K": 2.0}, "undoped_conductivity_over_relaxation_time_by_axis_1e18_per_ohm_m_s": {"a": {"300 K": 0.045, "600 K": 0.8, "900 K": 2.7}, "c": {"300 K": 0.0076, "600 K": 0.14, "900 K": 0.48}}, "undoped_carriers_of_each_sign_per_cm3": {"300 K": 9.6e+16, "600 K": 2.1e+18, "900 K": 9.2e+18}, "fermi_level_below_the_valence_band_top_eV": {"300 K": [-0.05, 0.01, 0.12, 0.33], "600 K": [-0.13, -0.06, 0.08, 0.31], "900 K": [-0.17, -0.13, 0.02, 0.29]}, "conductivity_mass_in_electron_masses": {"300 K": [0.34, 0.34, 0.35, 0.58], "600 K": [0.38, 0.38, 0.4, 0.6], "900 K": [0.45, 0.45, 0.47, 0.64]}, "seebeck_mass_in_electron_masses": {"300 K": [0.67, 0.7, 0.88, 1.1], "600 K": [0.87, 0.88, 0.97, 1.2], "900 K": [1.0, 1.0, 1.1, 1.4]}, "highest_power_factor_over_relaxation_time_1e10_W_per_m_K2_s": {"300 K": 10, "600 K": 29, "900 K": 54}, "doping_at_that_power_factor_per_cm3": {"300 K": 2e+20, "600 K": 3e+20, "900 K": 1e+21}, "seebeck_coefficient_at_that_power_factor_microvolt_per_K": {"300 K": 89, "600 K": 130, "900 K": 110}, "with_a_coefficient_of_at_least_100_microvolt_per_K": {"highest_power_factor_over_relaxation_time_1e10_W_per_m_K2_s": {"300 K": 10}, "doping_at_that_power_factor_per_cm3": {"300 K": 1e+20}, "seebeck_coefficient_at_that_power_factor_microvolt_per_K": {"300 K": 101}}, "gap_of_these_bands_eV": 0.18}, "structure": {"cell": {"a": 4.256, "c": 30.54}, "sites": [["Bi", "6c", 0, 0, 0.3901], ["Te", "6c", 0, 0, 0.2185], ["S", "3a", 0, 0, 0]], "relaxed_in": "r²SCAN+rVV10", "starting_structure": "a measured one from the Crystallography Open Database"}, "ground_state": {"method": "r²SCAN+rVV10", "program": "dft", "energy_above_hull_meV_per_atom": 0, "magnetic_order": "none"}, "notes_on_the_results": {"notes": ["The bands are r²SCAN's, corrected by a fit to HSE06's own levels at 40 k-points. Near the edges the fit misses a point that is left out of it by about 1 meV, on average.", "The bands have a gap of 0.18 eV, against a gap of 0.18 eV in r²SCAN with spin–orbit coupling.", "Within 0.3 eV of their top, the valence bands have maxima at Γ (one valley).", "The sums count the calculated bands' states within 1.2 eV of the band edges, with BoltzTraP2's limit on the Fermi function's argument (fd._FD_XMAX) set to 60. For the second set, our script finds the mean squared velocity at each energy in bins of 0.005 meV, on up to eight randomly shifted k-meshes.", "BoltzTraP2 interpolated the bands from 1,031 k-points that symmetry leaves distinct, and misses further points near the edges by about 1 meV. The crystal's lattice planes lie up to 10.2 Å apart, so each k-point near a band edge was put on a line of 16 across the zone, at right angles to those planes. As a check, the sums were repeated with lines of half as many, and with a Fourier series that is smoother from one line to the next, and on a coarser mesh of the interpolated bands, each time with other random shifts. That changes the given tables of Seebeck coefficients and conductivities by 1% or less, with a coefficient's size taken as at least 86 μV/K and at most 500.", "The undoped crystal's own electrons and holes change the coefficient by 10 μV/K or more up to 10¹⁸ per cm³ at 300 K, up to 10¹⁹ at 600 K and up to 10²⁰ at 900 K, and the second set's often at heavier doping and lower temperature too. Those values, of which some even have their sign reversed, hang on the gap, and on giving electrons and holes the same relaxation time.", "The highest power factor is sought among the dopings of 10¹⁷ to 10²¹ per cm³ that give the coefficient the carriers' own sign, and leave the Fermi level within 0.5 eV of the gap. At 900 K it is still rising at one of those limits. At 300 K its coefficient is under 100 μV/K in size, so the carriers' own conduction of heat would leave a poor thermoelectric.", "The remaining notes are on the crystal's structure and ground state.", "Learned potentials relaxed some other structures of this formula and put them higher, and DFT didn't calculate them, so one may still be lower."]}, "run_times": {"this_property": ["r²SCAN single point, 2 runs (5 atoms): 4 s (64 k-points) and 6 s (338 k-points) on 4 vCPUs (Intel Xeon).", "r²SCAN single point with band energies, 2 runs (5 atoms, 169 k-points): 5 s (bands at 3 k-points) and 15 s (bands at 88 k-points) on 4 vCPUs (Intel Xeon).", "r²SCAN+SOC single point with band energies, 8 runs (5 atoms, 121 k-points): from 21 s (bands at 42 k-points) to 96 s (bands at 166 k-points) on 16 vCPUs, summing to 6.7 min.", "r²SCAN+SOC single point with band energies, 4 runs (5 atoms, 121 k-points): from 34 s (bands at 8 k-points) to 1.7 min (bands at 26 k-points) on 4 vCPUs (Intel Xeon), summing to 3.6 min.", "Gaussian-process model of a hybrid's correction to the bands, 3 runs: 2 s each on 4 vCPUs (AMD EPYC), summing to 6 s.", "HSE06+SOC single point with band energies, 2 runs (5 atoms, 49 k-points, light settings): 2.9 min (bands at 14 k-points) and 4.1 min (bands at 18 k-points) on 16 vCPUs (AMD EPYC).", "BoltzTraP2, band interpolation and Boltzmann transport, 4 runs (5 atoms, 6 bands): from 29 s to 80 s (both of those: 1,031 irreducible k-points) on 4 vCPUs (AMD EPYC), summing to 3.5 min.", "BoltzTraP2, band interpolation and search for valleys (5 atoms, 6 bands, 207 irreducible k-points): 14 s on 4 vCPUs (AMD EPYC).", "Together these used 4.2 vCPU-hours."]}}